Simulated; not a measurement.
{"formula": "PbZrO3", "space_group": "Pnma", "property": "elastic stiffness", "method": {"name": "r²SCAN, from the stresses under strains of about 1% with the atoms relaxed, at 0 K", "program": "dft", "known_error": "In our tests of r²SCAN on semiconductors and insulators without moments, the bulk modulus was typically 6% from the measured one (167 crystals), and the shear modulus 4%, mostly too high (57)."}, "notes": ["The constants are the independent ones, in Voigt's notation, with x along a and y in the plane of a and b.", "The first three moduli are a polycrystal's, as Hill's means of Reuss's and Voigt's bounds, and they give the sound speeds and the Debye temperature. The hydrostatic bulk modulus is a single crystal's, in the limit of zero pressure. The minimum conductivity is Cahill's estimate of what vibrations alone would carry in the same solid fully disordered, at high temperature, and isn't the crystal's.", "An elastically stable crystal can still have unstable vibrations.", "The values leave out spin–orbit coupling.", "The remaining notes are on the crystal's structure and ground state.", "The gap in r²SCAN is typically 20 to 30% too narrow, by our tests.", "With spin–orbit coupling a gap in r²SCAN is usually too narrow, so it needn't be nearer the real one than the gap without."], "caution": "The crystal's structure or ground state is in some doubt; see the notes after the results.", "structure": {"cell": {"a": 5.853, "b": 8.255, "c": 5.847}, "sites": [["Pb", "4c", 0.0132, 0.25, 0.4924], ["Zr", "4a", 0, 0, 0], ["O", "4c", 0.4916, 0.25, 0.5703], ["O", "8d", 0.2177, 0.5379, 0.7173]], "relaxed_in": "r²SCAN", "starting_structure": "a calculated one from the Materials Project"}, "values": {"bulk_modulus_GPa": 164, "shear_modulus_GPa": 70.8, "young_modulus_GPa": 186, "poisson_ratio": 0.31, "elastically_stable": true, "elastic_constants_GPa": {"C11": 256, "C12": 111, "C13": 118, "C22": 264, "C23": 137, "C33": 228, "C44": 75.6, "C55": 77.4, "C66": 78.6}, "density_g_per_cm3": 8.15, "hydrostatic_bulk_modulus_GPa": 164, "bulk_modulus_bounds_GPa": [164, 164], "shear_modulus_bounds_GPa": [69.9, 71.7], "universal_anisotropy_index": 0.13, "bulk_over_shear_modulus": 2.32, "young_moduli_along_x_y_z_GPa": [186, 173, 139], "linear_compressibilities_along_x_y_z_per_TPa": [2.13, 1.73, 2.24], "longitudinal_sound_speed_km_per_s": 5.63, "transverse_sound_speed_km_per_s": 2.95, "mean_sound_speed_km_per_s": 3.3, "debye_temperature_K": 406, "minimum_lattice_thermal_conductivity_W_per_m_K": 1.1}, "measured": ["Measured on PbZrO3 (Pbam): bulk modulus 102 GPa.", "Measured on PbZrO3 (orthorhombic perovskite, Pbam): bulk modulus 154 GPa.", "Measured on PbZrO3 (Pbam): density 8.3 g/cm³."], "ground_state": {"method": "r²SCAN", "program": "dft", "energy_above_hull_meV_per_atom": 46, "magnetic_order": "none"}, "notes_on_the_results": {"notes": ["The remaining notes are on the crystal's structure and ground state.", "Another structure of this formula, a measured one (COD 2003071) in space group Pbam, lies 12 meV per atom below the crystal."]}, "run_times": {"this_property": ["r²SCAN relaxation in a fixed cell for the elastic constants, 7 runs (20 atoms, 72 k-points): from 10 s (1 step) to 21 s (5 steps) on 16 vCPUs (AMD EPYC), summing to 2.0 min."]}}